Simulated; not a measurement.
{"formula": "LaIr6Ge4", "space_group": "P-6m2", "property": "relaxed structure and formation energy", "method": {"name": "r²SCAN", "program": "our DFT code", "known_error": "On alloys and other crystals with few anions or none in our tests, it missed measured formation enthalpies by 0.05 eV per atom and volumes by 1.5% on average. Its competing phases and elements may have used any of our builds. Put on one zero, their energies agreed within 0.13 meV per atom in nine of ten, but about one magnetic run in fifty ended in another state."}, "notes": ["A learned potential took the relaxation's first steps, and DFT finished it. No distortion of lower symmetry was looked for, except any that an order of spins or orbitals brings, so the crystal may be unstable against one.", "The values with spin–orbit coupling rest on a further run, with no atom moved. All the others leave it out. In our tests on six compounds, our DFT code and VASP differed by 0.01 eV per atom on average in the coupling's effect on the formation energy.", "The hull is built from a list of measured and predicted phases of these elements, in the same method. Most of those were relaxed by a learned potential and then loosely by DFT, which in a few left the potential's cell as it was.", "In our tests the cohesive energies of 22 transition metals missed by 0.4 eV per atom on average, and a compound carries its elements' errors in proportion.", "The states at the Fermi level are averaged over about 0.1 eV.", "A label such as Ir1 counts that element's sites, in the structure's order.", "The formation energy is relative to double hcp La, fcc Ir and diamond Ge.", "Our list of phases has no other structure of this formula, so none was compared."], "structure": {"cell": {"a": 7.181, "c": 3.939}, "sites": [["La", "1a", 0, 0, 0], ["Ir", "3j", 0.5333, 0.4667, 0], ["Ir", "3k", 0.2009, 0.7991, 0.5], ["Ge", "1c", "1/3", "2/3", 0], ["Ge", "3k", 0.8033, 0.1967, 0.5]], "relaxed_in": "r²SCAN", "before_relaxation": {"source": "a guess, made by putting other elements into another crystal's structure, and relaxing or resizing it with learned potentials", "space_group": "P-6m2", "cell": {"a": 7.177, "c": 3.94}, "sites": [["La", "1a", 0, 0, 0], ["Ir", "3j", 0.5338, 0.4662, 0], ["Ir", "3k", 0.2006, 0.7994, 0.5], ["Ge", "1c", "1/3", "2/3", 0], ["Ge", "3k", 0.8028, 0.1972, 0.5]]}}, "values": {"formation_energy_eV_per_atom": -0.54, "energy_above_hull_meV_per_atom": 0, "cohesive_energy_eV_per_atom": 6.19, "band_gap_eV": 0.0, "states_at_fermi_level_per_eV_per_atom": 0.32, "unenhanced_sommerfeld_coefficient_mJ_per_K2_per_mol_of_atoms": 0.75, "density_g_per_cm3": 14.94, "volume_Å3_per_atom": 15.99, "magnetic_order": "none", "formation_energy_with_spin_orbit_eV_per_atom": -0.512, "band_gap_with_spin_orbit_eV": 0.0, "states_at_fermi_level_with_spin_orbit_per_eV_per_atom": 0.34, "dimensions_of_bonding": 3, "is_polar": false, "nearest_neighbours_Å": {"Ir–Ge": 2.47, "La–Ge": 3.14}, "neighbours": {"La": "6 Ge at 3.14 Å, 12 Ir (6 at 3.18 and 6 at 3.61 Å) and 2 La at 3.94 Å", "Ir1": "5 Ge (1 at 2.49 and 4 at 2.59 Å), 6 Ir (2 at 2.87 and 4 at 2.95 Å) and 2 La at 3.61 Å", "Ir2": "4 Ge (2 at 2.47 and 2 at 2.57 Å), 6 Ir (2 at 2.85 and 4 at 2.95 Å) and 2 La at 3.18 Å", "Ge1": "9 Ir (3 at 2.49 and 6 at 2.57 Å) [tricapped trigonal prism]", "Ge2": "6 Ir (2 at 2.47 and 4 at 2.59 Å), 2 Ge at 2.94 Å and 2 La at 3.14 Å"}, "lowest_mixture_of_other_formulas": [{"formula": "La5Ir19Ge12", "space_group": "P-62m", "share_of_atoms": 0.654, "formation_energy_eV_per_atom": -0.664, "structure_is_by_analogy": true}, {"formula": "IrGe", "space_group": "Pnma", "share_of_atoms": 0.291, "formation_energy_eV_per_atom": -0.335, "structure_is_from": "the Materials Project"}, {"formula": "Ir", "share_of_atoms": 0.054}], "energy_above_that_mixture_meV_per_atom": -8}, "notes_on_the_results": {"notes": ["The relaxed crystal is itself among the listed phases, one built by analogy with a form of LaRh₆Ge₄.", "No lower state came from starting with parallel spins."]}, "run_times": {"relaxation_and_ground_state": ["The learned potential PET-MAD, first guess at the structure, which DFT may not use (11 atoms): 16 s on 4 vCPUs (AMD EPYC).", "Our DFT code, r²SCAN single point, 5 runs (11 atoms): from 11 s (225 k-points, light settings) to 27 s (637 k-points) on 4 vCPUs (AMD EPYC), summing to 1.7 min.", "Our DFT code, r²SCAN relaxation (11 atoms, 270 k-points, 4 steps): 6 s on 16 vCPUs (AMD EPYC).", "Our DFT code, r²SCAN single point with band energies (11 atoms, 360 k-points, bands at 128 k-points): 15 s on 16 vCPUs (AMD EPYC).", "Our DFT code, r²SCAN single point with density of states (11 atoms, 128 k-points, 1,024-point k-mesh for the density of states): 24 s on 4 vCPUs (AMD EPYC).", "Our DFT code, r²SCAN+SOC single point with density of states (11 atoms, 128 k-points, 1,024-point k-mesh for the density of states): 25 s on 16 vCPUs (AMD EPYC).", "Together these used 22 vCPU-minutes."]}}